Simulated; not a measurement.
{"formula": "Ag4TeO5", "space_group": "I4/m", "property": "infrared spectrum", "method": {"name": "r²SCAN, from the harmonic vibrations at Γ and the Born charges", "program": "dft", "known_error": "In our tests of r²SCAN on 200 measured infrared and Raman lines of 41 crystals, half of the frequencies were within 1.6% and nine in ten within 7%, soft ones worst, but no intensity was compared with a measurement."}, "notes": ["By symmetry, the optical modes are 4Ag + 4Bg + 2Eg, seen in Raman spectra alone; 3Au + 5Eu, seen in infrared spectra alone; and 2Bu, seen in neither.", "Only a few kinds of bond are examined in naming a mode's motion, so it may also stretch others.", "The lines are at their harmonic, transverse frequencies. Stability away from Γ wasn't calculated. Intensities are areas, averaged over directions and for a mole of the formula as it's written. A relative one has the largest as 100, and is null where symmetry forbids the line. Brackets give the direction of the field that is absorbed. Only the main shares of the kinetic energy are given.", "The values leave out spin–orbit coupling.", "The remaining notes are on the crystal's structure and ground state.", "r²SCAN puts Cu's and Ag's filled d levels too high, so such a compound's gap is typically 0.8 to 1.5 eV too narrow, and can close."], "caution": "Some of these results are doubtful; see the notes after them.", "structure": {"cell": {"a": 8.395, "c": 3.901}, "sites": [["Ag", "8h", 0.142, 0.3822, 0], ["Te", "2a", 0, 0, 0], ["O", "2b", 0, 0, 0.5], ["O", "8h", 0.0848, 0.7866, 0]], "relaxed_in": "r²SCAN", "starting_structure": "a calculated one from the Alexandria database"}, "values": {"infrared_active_lines": 8, "strongest_line_cm-1": null}, "ground_state": {"method": "r²SCAN", "program": "dft", "energy_above_hull_meV_per_atom": 18, "magnetic_order": "none"}, "notes_on_the_results": {"notes": ["In r²SCAN the least direct gap is only 0.28 eV, under our limit of 0.3 eV, below which the response to a field may not be converged. So the spectrum's numbers are only as calculated, and none but the number of lines counts as a value.", "The second strongest line, at 295 cm⁻¹, is 92% as strong as the strongest, so a small error could make them change places.", "The Born charges, as means over directions and each element's atoms, are 1.43 for Ag, 5.86 for Te and −2.31 for O. A line's dipole needn't follow from the mean Born charges, since their principal values run from 0.98 to 1.77 for Ag and from −5.04 to −1.31 for O.", "The highest longitudinal wave lies at 714 cm⁻¹.", "The remaining notes are on the crystal's structure and ground state.", "Another structure of this formula, one from the Materials Project in space group C2/c, lies 8 meV per atom below the crystal."]}, "run_times": {"this_property": ["r²SCAN DFPT Γ-point phonons, permittivity and Born charges with their ground state (10 atoms, 320 k-points, further k-points of its own for the field's response): 82 s on 16 vCPUs (AMD EPYC)."]}}